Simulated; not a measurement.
{"formula": "CsWH2Cl8", "space_group": "P-1", "property": "refractive index and optical absorption", "method": {"name": "r²SCAN+U+rVV10 by independent particles, moved to HSE06's gap, without excitons, local fields, phonons or spin–orbit coupling", "program": "dft", "known_error": "We have no test on magnets, and in our tests on 54 other crystals with direct gaps over 1.2 eV, it missed the refractive index measured below the gap by 3% on average."}, "notes": ["In a magnet one shift for all transitions is crude, and those within an ion's own shell, which colour many such crystals, are missing. If p, d or f levels of W form a band edge, spin–orbit coupling mixes them, which can brighten a weak or forbidden transition, though not one that parity forbids, and can shrink the spread between polarisations.", "Spin–orbit coupling, which is left out, may change the gap and this spectrum.", "The onsets share the error of HSE06's gap. In our one test on a magnet of a 4d or 5d metal HSE06's gap was about 2 eV wider than the measured one, and in 44 magnetic insulators of 3d metals it missed by 0.7 eV on average.", "The remaining notes are on the crystal's structure and ground state.", "The magnetic orders were compared without spin–orbit coupling, which is strong on W, and can change which is lowest.", "r²SCAN+U+rVV10 can choose the wrong magnetic order, or give one to a crystal that really has none.", "A U can give moments to a compound with one d electron that really has none, as it does the metal SrVO₃, and VO₂, whose ions really pair."], "caution": "Some of these results are doubtful; see the notes after them.", "structure": {"cell": {"a": 6.311, "b": 6.208, "c": 8.819, "alpha": 91.59, "beta": 60.84, "gamma": 81.73}, "sites": [["Cs", "1a", 0, 0, 0], ["W", "1b", 0, 0, 0.5], ["H", "2i", 0.5404, 0.617, 0.2781], ["Cl", "2i", 0.0101, 0.3037, 0.6532], ["Cl", "2i", 0.3056, 0.1048, 0.242], ["Cl", "2i", 0.3074, 0.7883, 0.5423], ["Cl", "2i", 0.3316, 0.4486, 0.8892]], "relaxed_in": "r²SCAN+U+rVV10 (U = 3 eV on W)", "starting_structure": "a calculated one from the Alexandria database"}, "values": {"refractive_index_at_long_wavelengths": 1.97, "electronic_permittivity": 3.89, "refractive_index_at_589_nm": 2.18, "refractive_index_at_589_nm_by_polarisation": {"at 47° from a": 2.1, "at 51° from a": 2.17, "at 43° from b": 2.25}, "birefringence_at_long_wavelengths": 0.117, "birefringence_at_589_nm": 0.15, "abbe_number": null, "onset_of_direct_absorption_at_1_per_μm_eV": 2.38, "onset_above_band_gap_eV": 0.94, "onset_of_direct_absorption_at_10_per_μm_eV": 2.67, "direct_absorption_at_589_nm_per_μm": 0.31, "efficiency_of_an_ideal_solar_cell_0.5_μm_thick_by_direct_absorption_percent": 10.9}, "ground_state": {"method": "r²SCAN+U+rVV10", "program": "dft", "energy_above_hull_meV_per_atom": 5, "magnetic_order": "antiferromagnetic"}, "notes_on_the_results": {"notes": ["Every transition is moved down by 0.04 eV, which makes the least direct gap 1.47 eV, as in HSE06. The band gap in HSE06 is 1.43 eV, and without phonons nothing is absorbed between the two.", "The transition across r²SCAN+U+rVV10's least direct gap is forbidden or nearly so: its Kane energy 2|p|²/m is under 0.01 eV. No transition at that point up to 3.0 eV higher has a mean Kane energy of 1 eV.", "Direct absorption that is under 1 per μm, but can still matter in a thick piece, begins at the least direct gap of 1.47 eV.", "Some polarisation reaches 1 per μm at 1.59 eV, but from 1.67 to 2.34 eV none does, and only at 2.47 eV do they all. The first polarisation lies at 6° from b and the last at 42° from c, 88° apart. In between, the strongest absorption falls back to 0.00 per μm, at 1.89 eV.", "Up to 8 eV, the mean ε₂, smoothed by 0.1 eV, has peaks of 3.2 at 3.2 eV, 1.2 at 4.6 eV, 2.4 at 6.2 eV and 5.2 at 7.8 eV.", "Light of 589 nm lies above the direct gap, so the index there is the real part of a complex one, which we haven't tested and which can change fast with the wavelength. The mean index rises by 0.3138 from 656 to 486 nm, for an Abbe number of 3.7, which doesn't count, since the crystal absorbs at or near those wavelengths.", "Sunlight (AM1.5G) offers 31.6 mA/cm² above the band gap of 1.43 eV, of which a film 500 nm thick on a mirror, with no reflection at its front, absorbs 10.7. With only the radiative loss of a perfect absorber with that gap, a film's efficiency would be 10.9%.", "A weaker band lies below the main absorption, and the onset at 1 per μm may be either's.", "The remaining notes are on the crystal's structure and ground state.", "The crystal's relaxation moved far from the starting structure.", "The crystal's strongest bonds, judged by their lengths, formed layers before its relaxation, and now form a three-dimensional network.", "The gap in r²SCAN+U+rVV10 may be too narrow, but a U on Mo or W can also open a gap in a crystal that is really a metal."]}, "run_times": {"this_property": ["HSE06 single point with band energies, 2 runs (24 atoms, 18 k-points, bands at 7 k-points, spin-polarised): 82 to 93 s each on 32 vCPUs (Intel Xeon).", "PBEsol+U single point, 2 runs (24 atoms, 6 k-points, spin-polarised): 17 s each on 4 vCPUs (Intel Xeon).", "PBEsol+U search for the lowest filling of the orbitals (24 atoms, 6 k-points, spin-polarised, light settings): 96 s on 4 vCPUs (Intel Xeon).", "r²SCAN+U+rVV10 single point with independent-particle optics (24 atoms, 72 k-points, 199 bands, k·p interpolation between the k-points, spin-polarised): 1.8 min on 16 vCPUs (Intel Xeon).", "r²SCAN+U+rVV10 single point with independent-particle optics (24 atoms, 72 k-points, 1 k-point for the optics, 52 empty bands, spin-polarised): 76 s on 16 vCPUs (AMD EPYC).", "Together these used 2.5 vCPU-hours."]}}